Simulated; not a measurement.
{"formula": "Y2Pt3GaGe4", "space_group": "P-4m2", "property": "electric field gradients and quadrupole couplings", "method": {"name": "r²SCAN", "program": "dft", "known_error": "These runs use's own PAW data, which differ from the ground state's."}, "notes": ["The gradients are for atoms at rest. Vzz is the tensor's principal value of largest size. A coupling is the size of eQVzz/h, for the isotope's tabulated quadrupole moment Q (Stone, IAEA, INDC(NDS)-0833, 2021). A site's number counts its element's sites in the structure's order.", "Spin–orbit coupling is left out, which can move the gradients at and beside Pt. In our tests it moved some heavy elements' by next to nothing, and Bi's in Bi₂Se₃ by over half."], "caution": "Some of these results are doubtful; see the notes after them.", "values": {"sites": {"Y": {"Vzz_1e21_V_per_m2": 5.01, "asymmetry": 0.03}, "Pt1": {"Vzz_1e21_V_per_m2": -14.6, "asymmetry": 0.0, "Vzz_axis": "along c"}, "Pt2": {"Vzz_1e21_V_per_m2": -13.9, "asymmetry": 0.13, "Vzz_axis": "along c (towards a neighbouring Ge)"}, "Ga": {"Vzz_1e21_V_per_m2": -5.01, "asymmetry": 0.0, "isotope": "69Ga", "quadrupole_coupling_size_MHz": 20.7, "highest_NQR_line_MHz": 10.4}, "Ge1": {"Vzz_1e21_V_per_m2": -7.07, "asymmetry": 0.0, "isotope": "73Ge", "quadrupole_coupling_size_MHz": 33.5, "highest_NQR_line_MHz": 5.59}, "Ge2": {"Vzz_1e21_V_per_m2": -7.86, "asymmetry": 0.0, "isotope": "73Ge", "quadrupole_coupling_size_MHz": 37.2, "highest_NQR_line_MHz": 6.21}, "Ge3": {"Vzz_1e21_V_per_m2": 3.85, "asymmetry": 0.64, "isotope": "73Ge", "quadrupole_coupling_size_MHz": 18.2, "highest_NQR_line_MHz": 2.94}}}, "structure": {"cell": {"a": 4.087, "c": 11.003}, "sites": [["Y", "2g", 0, 0.5, 0.2446], ["Pt", "1a", 0, 0, 0], ["Pt", "2g", 0, 0.5, 0.6378], ["Ga", "1b", 0.5, 0.5, 0], ["Ge", "1c", 0.5, 0.5, 0.5], ["Ge", "1d", 0, 0, 0.5], ["Ge", "2g", 0, 0.5, 0.8574]], "relaxed_in": "r²SCAN", "starting_structure": "a calculated one from the Alexandria database"}, "ground_state": {"method": "r²SCAN", "program": "dft", "energy_above_hull_meV_per_atom": 56, "magnetic_order": "none"}, "notes_on_the_results": {"notes": ["By Löwdin's projections in the DFT code, Pt1's d orbitals hold 9.03 electrons, and dxy + dx²−y² − (dxz + dyz)/2 − dz² is +0.07, with z along the axis of Vzz; Pt2's d orbitals hold 8.97 electrons, and dxy + dx²−y² − (dxz + dyz)/2 − dz² is +0.02, with z along the axis of Vzz. These counts move charge from anions to cations, so they compare only between sites with like neighbours, and to about 0.03 electron. A positive imbalance makes Vzz more positive, but uneven p orbitals, which aren't counted, often outweigh it.", "The gradient at Pt1 and Pt2 is what is left of large parts that cancel.", "At Y, Ga, Ge1, Ge2 and Ge3, a coarser mesh of k-points may change the gradient by up to a quarter, or by 0.04 × 10²¹ V/m² where it is small.", "We haven't compared a gradient at Pt1 and Pt2 with measurement, so the known error doesn't cover it."]}, "run_times": {"this_property": ["r²SCAN single point with electric field gradients (10 atoms, 2,250 k-points): 69 s on 4 vCPUs (Intel Xeon).", "r²SCAN single point with electric field gradients on a coarser k-mesh as a check (10 atoms, 968 k-points): 88 s on 4 vCPUs (Intel Xeon).", "r²SCAN single point (10 atoms, 486 k-points): 44 s on 4 vCPUs (AMD EPYC).", "Together these used 13 vCPU-minutes."]}}